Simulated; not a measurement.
{"fragment": "HCO", "formula": "CHO", "covered_by": "Cl*, 8 in the cell, or 7.8 a nm²", "face": "Ir(111)", "about": "Part of a network of reactions for the thermal atomic layer deposition of Ir on itself. The slab was cut from the crystal at rev-vdW-DF2's lattice (a = 3.859 Å), and is 11.1 Å thick, with its lowest 67% of atoms held. In rev-vdW-DF2's tests of this slab with Cl, CO and an adatom, a finer k-mesh than the energies' moved an energy of adsorption by up to 0.02 eV (1.0%), a wider cell (where the site was the same) by 0.05 eV (2.3%), and more held layers by 0.06 eV (2.9%), where the percentages are of those energies' mean size.", "method": "Plane-wave PAW DFT in our DFT code. rev-vdW-DF2 made the structures and vibrations, from starts that learned potentials proposed, and r²SCAN+rVV10, optB88-vdW and RPBE are single points on those structures. optB88-vdW is close kin to rev-vdW-DF2, so their agreement shows little. RPBE has no dispersion, so it binds large fragments too weakly, to the slab and to each other. A star marks what is adsorbed. Energies are electronic, with no zero-point energy unless they say so. PET-MAD ran with D3 dispersion. The slab is Ir96, with its lowest 64 atoms held, in a cell of 1.03 nm² by 27.5 Å, with a dipole correction. Its k-mesh is 2×2 shifted for structures and 3×3 shifted for energies, which are extrapolated from a Gaussian smearing of 0.2 eV. Each energy had a search for lower electronic states. rev-vdW-DF2's also tested for a magnet, and the other methods have spin only where it found one. In a bond or a structure the slab's atoms are marked (s) and the layer's (l), and z is from the slab's highest atom under the layer alone. Atoms count as bonded within 1.22 times the sum of their covalent radii plus 0.1 Å, and hollows of different stacking aren't told apart. Wavenumbers are with the slab held still, so by the reduced mass the stretch of a bond to one of its atoms is too low, by up to about half where that atom is much the lighter. The layer is held still too, so the stretch of a heavy atom's bond to one of its light atoms can be several times too low. The layer's copies are spectators, and whatever the equation names is added to them. Every structure has that same count, which stay whole on the slab but are arranged anew, and its energy is taken against the layer alone, as its own search arranged it, which needn't be the lowest way. What is added can squeeze the spectators into the rest of a small cell, which can cost more than on a wide face at this coverage. Only a metal atom that is added, bare or in a complex, may bond to spectators, and not if one of its ligands is their like. Any other bond to one counts as another species, and so as another step. Whether such a layer would form, or last at a process's temperature, isn't tested here.", "the_layer_alone_in_rev-vdW-DF2": {"copies_by_their_bonds": {"Cl to 1 Ir": 4, "Cl to 3 Ir": 4}}, "known_errors": ["Against 9 binding energies of H, O and small molecules on Ru, Rh and Ir, derived from measurements, the mean absolute error was 0.33 eV (29% of the mean size) in rev-vdW-DF2, 0.49 (43%) in r²SCAN+rVV10, 0.33 (29%) in optB88-vdW and 0.29 (25%) in RPBE. In rev-vdW-DF2, all of them were too strong. RPBE's error is mostly that of NH₃ and two alkanes, which it binds too weakly or not at all. In rev-vdW-DF2, 7 differences between them of over 0.2 eV (0.61 on average) were 25% off, and 100% had the right sign. So rev-vdW-DF2 missed our pass mark (0.2 eV and 25%, with differences under 50% off and 85% right in sign). Trends between faces are barely tested. No measured case had a halogen, a precursor or a large ligand, or was on Mo or a compound.", "That check is of clean faces. Among spectators only two values were checked, water's binding among O on Ru and CO's barrier to burning among O on Rh (with 0.44 of a layer, against the measured 0.5), and the mean absolute error was 0.18 eV (20% of the mean size) in rev-vdW-DF2, 0.33 (37%) in r²SCAN+rVV10, 0.18 (21%) in optB88-vdW and 0.27 (30%) in RPBE. These are too few for a pass.", "A lower arrangement may exist. A fragment that is no step's reactant has seldom had such a start.", "Of 161 random states and tops on covered faces, a search twice as long from another seed found one lower by over 0.1 eV for 29 (18%), by 1.12 eV at most, and only a higher one for 25. It found one for 1 of the 2 that had none.", "In 14 random cases with no spin in the narrower cells, VASP's r²SCAN+rVV10 gave the saddles' heights over their two ends within 0.008 eV of this program's on average (1.0% of their mean size), and 0.04 eV at worst."], "search": "The learned potential PET-MAD relaxed 72 starts, and then 32 changes to the lowest. Some were set aside, as it bonded to a spectator (21 starts); a spectator rose out of contact with the slab (4 starts); it broke up (1 start). Another learned potential relaxed the lowest again. DFT relaxed 5 of the proposed structures.", "reaction": "CH4(g) + H2O(g) → HCO* + 2.5 H2(g)", "its_energy_eV": {"covered": {"rev-vdW-DF2": 1.88, "r²SCAN+rVV10": 2.06, "optB88-vdW": 1.76, "RPBE": 2.68, "range": "0.92 eV, 44% of their mean size (0.30 eV without RPBE)", "signs": "agree"}, "clean": {"rev-vdW-DF2": 1.14, "r²SCAN+rVV10": 1.19, "optB88-vdW": 1.09, "RPBE": 1.79}}, "rise_from_the_clean_face_eV": {"rev-vdW-DF2": 0.74, "r²SCAN+rVV10": 0.88, "optB88-vdW": 0.67, "RPBE": 0.89, "range": "0.22 eV, 28% of their mean size (0.21 eV without RPBE)", "signs": "agree"}, "in_rev-vdW-DF2": {"bonded": "C to 1 Ir", "bonded_on_the_clean_face": "C to 1 Ir; O to 1 Ir", "bonds_to_the_slab_Å": {"C1–Ir(s)": [2.06]}, "own_bonds_Å": {"C1–H2": 1.13, "C1–O3": 1.2}, "bader_charge_e": -0.03, "bader_charges_e": {"C1": 0.86, "H2": 0.16, "O3": -1.05}, "work_function_eV": {"the_layer_alone": 6.01, "with_it": 6.0}, "wavenumbers_cm-1": "74 146 257 267 456 784 1147 1705 2641", "to_the_nearest_spectators_Å": ["H2–Cl(l) 2.25", "O3–Cl(l) 3.09", "C1–Cl(l) 3.10"], "structure_Å": "C1 0.00 0.00 2.13; H2 1.04 0.01 2.57; O3 -0.99 -0.01 2.79; Ir(s) 0.15 0.00 0.07; Cl(l) 3.28 -0.02 2.31; Cl(l) -3.97 0.00 1.98; Cl(l) 1.41 -2.75 2.30"}, "run_times": ["a search for a fragment's layers with the learned potential PET-MAD (112 atoms): 2,053 s on 16 vCPUs (AMD EPYC).", "anneals by molecular dynamics, and relaxations with a learned potential, and not DFT (104 atoms): 101 s on one shared H100.", "relaxations with a learned potential, and not DFT, 2 runs (104 to 107 atoms): 1 to 2 s each on one shared H100.", "rev-vdW-DF2 relaxation of a slab in our DFT code, 10 runs (104 to 107 atoms): 65 to 197 s each on 16 vCPUs (AMD EPYC, Intel Xeon).", "rev-vdW-DF2 single point on a slab in our DFT code, with a search for lower electronic states, 4 runs (104 to 107 atoms): 75 to 659 s each on 16 vCPUs (AMD EPYC).", "a search for a fragment's poses with the learned potential PET-MAD (99 atoms): 181 s on 16 vCPUs (AMD EPYC).", "a search for a fragment's poses among spectators with the learned potential PET-MAD (107 atoms): 371 s on 16 vCPUs (AMD EPYC).", "r²SCAN+rVV10 single point on a slab in our DFT code, with a search for lower electronic states, 2 runs (104 to 107 atoms): 242 to 248 s each on 16 vCPUs (AMD EPYC).", "optB88-vdW single point on a slab in our DFT code, with a search for lower electronic states, 2 runs (104 to 107 atoms): 56 to 145 s each on 16 vCPUs (AMD EPYC, Intel Xeon).", "RPBE single point on a slab in our DFT code, with a search for lower electronic states, 2 runs (104 to 107 atoms): 60 to 135 s each on 16 vCPUs (AMD EPYC, Intel Xeon).", "rev-vdW-DF2 force constants of an adsorbate by finite differences in our DFT code (107 atoms): 701 s on 16 vCPUs (Intel Xeon)."]}